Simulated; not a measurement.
{"formula": "Li2AgLaCl6", "space_group": "R3", "property": "relaxed structure and formation energy", "method": {"name": "r²SCAN", "program": "dft", "known_error": "On oxides and halides in our tests, it missed measured formation enthalpies by 0.07 eV per atom and volumes by 1% on average. Its competing phases and elements may have used any of our builds. Put on one zero, their energies agreed within 0.13 meV per atom in nine of ten, but about one magnetic run in fifty ended in another state."}, "notes": ["A learned potential took the relaxation's first steps, and DFT finished it. No distortion of lower symmetry was looked for, except any that an order of spins or orbitals brings, so the crystal may be unstable against one.", "The hull is built from a list of measured and predicted phases of these elements, in the same method. Most of those were relaxed by a learned potential and then loosely by DFT, which in a few left the potential's cell as it was.", "In our tests the cohesive energies of 22 transition metals missed by 0.4 eV per atom on average, and a compound carries its elements' errors in proportion.", "A label such as Li1 counts that element's sites, in the structure's order.", "The formation energy is relative to bcc Li, fcc Ag, double hcp La and Cl₂ molecules.", "Our list of phases has no other structure of this formula, so none was compared.", "r²SCAN puts Cu's and Ag's filled d levels too high, so such a compound's gap is typically 1 to 2 eV too narrow, and can close."], "values": {"formation_energy_eV_per_atom": -2.016, "energy_above_hull_meV_per_atom": 59, "cohesive_energy_eV_per_atom": 3.79, "band_gap_eV": 3.87, "gap_is_direct": true, "least_direct_gap_eV": 3.87, "density_g_per_cm3": 3.34, "volume_Å3_per_atom": 23.51, "magnetic_order": "none", "dimensions_of_bonding": 3, "is_polar": true, "nearest_neighbours_Å": {"Li–Cl": 2.49, "Ag–Cl": 2.67, "La–Cl": 2.77}, "neighbours": {"Li1": "6 Cl (3 at 2.53 and 3 at 2.66 Å) [LiCl₆ octahedron, angles 84 to 96°]", "Li2": "6 Cl (3 at 2.49 and 3 at 2.71 Å) [LiCl₆ octahedron, angles 83 to 98°]", "Ag": "6 Cl (3 at 2.67 and 3 at 2.94 Å) [AgCl₆ octahedron, uneven bonds, angles 74 to 110°]", "La": "6 Cl (3 at 2.77 and 3 at 2.84 Å) [LaCl₆ octahedron, angles 79 to 106°]", "Cl1": "2 Li at 2.53 and 2.71 Å, 1 Ag at 2.67 Å and 1 La at 2.84 Å", "Cl2": "2 Li at 2.49 and 2.66 Å, 1 La at 2.77 Å and 1 Ag at 2.94 Å"}, "shortest_distances_of_other_pairs_Å": {"Li–La": 3.68, "Li–Ag": 3.8}, "lowest_mixture_of_other_formulas": [{"formula": "LaCl3", "space_group": "P6_3/m", "share_of_atoms": 0.4, "formation_energy_eV_per_atom": -2.794, "structure_is_from": "the Materials Project"}, {"formula": "LiCl", "space_group": "Fm-3m", "share_of_atoms": 0.4, "formation_energy_eV_per_atom": -2.071, "structure_is_from": "the Materials Project"}, {"formula": "AgCl", "space_group": "Fm-3m", "share_of_atoms": 0.2, "formation_energy_eV_per_atom": -0.642, "structure_is_from": "the Materials Project"}], "energy_above_that_mixture_meV_per_atom": 59}, "structure": {"cell": {"a": 6.735, "c": 17.957}, "sites": [["Li", "3a", 0, 0, 0], ["Li", "3a", 0, 0, 0.4968], ["Ag", "3a", 0, 0, 0.2119], ["La", "3a", 0, 0, 0.7017], ["Cl", "9b", 0.0087, 0.3779, 0.2608], ["Cl", "9b", 0.0104, 0.6256, 0.7614]], "relaxed_in": "r²SCAN", "before_relaxation": {"source": "a calculated one from the Alexandria database", "space_group": "R3", "cell": {"a": 6.784, "c": 18.273}, "sites": [["Li", "3a", 0, 0, 0], ["Li", "3a", 0, 0, 0.494], ["Ag", "3a", 0, 0, 0.2107], ["La", "3a", 0, 0, 0.6978], ["Cl", "9b", 0.0097, 0.3772, 0.2602], ["Cl", "9b", 0.0112, 0.6326, 0.7603]]}}, "notes_on_the_results": {"notes": ["Through its 6 Cl, Li1 shares a face with 1 Ag, edges with 3 La, and corners with 6 Li (Li–Cl–Li 141 to 142°) and 3 Ag. Through its 6 Cl, Li2 shares a face with 1 La, edges with 3 Ag, and corners with 6 Li (Li–Cl–Li 141 to 142°) and 3 La. Through its 6 Cl, Ag shares a face with 1 Li, edges with 3 Li, and corners with 3 Li and 6 La. Through its 6 Cl, La shares a face with 1 Li, edges with 3 Li, and corners with 3 Li and 6 Ag.", "No moments survive from a start with parallel spins.", "The band gap is direct, at a point near k = (0, 0, 0.68). The conduction bands are as low at Γ, to within 0.01 eV. Here k is in the reciprocal axes of the conventional cell."]}, "run_times": {"relaxation_and_ground_state": ["The learned potential PET-MAD, first guess at the structure, which DFT may not use (10 atoms): 16 s on 4 vCPUs (AMD EPYC).", "r²SCAN single point, 2 runs (10 atoms): 20 s (50 k-points, spin-polarised) and 34 s (196 k-points) on 4 vCPUs (Intel Xeon).", "r²SCAN relaxation (10 atoms, 50 k-points, 5 steps): 23 s on 4 vCPUs (Intel Xeon).", "r²SCAN single point with band energies, 3 runs (10 atoms, 50 k-points): from 10 s (bands at 7 k-points) to 38 s (bands at 41 k-points) on 4 vCPUs (Intel Xeon), summing to 60 s.", "Together these used 10 vCPU-minutes."]}}